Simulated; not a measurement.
{"material": "amorphous SiO₂/largely crystalline HfO₂ with an oxide layer of 50% Ga and 50% Sr", "family": "dipole layers between amorphous silica and largely crystalline hafnia", "design": {"dopant": "Sr", "codopant": "Ga", "share": 50}, "added_cations_1e14_per_cm2": {"Ga": 3.63, "Sr": 3.63}, "method": "Learned potentials made this structure. NEP89 quenched the two films, and PET-MAD relaxed them, and then, with every mass set to 25 u, melted the middle of the stack at 5000 K, held it at 3200 K for 4.5 ps, cooled it to 1400 K in 9 ps and then to 100 K, and relaxed it. r²SCAN at 500 eV (PAW, Γ point, dipole correction) then relaxed it for up to 12 steps, towards 0.12 eV/Å. Atoms tagged 0 stayed where the potentials put them, and those tagged 2 moved as one body. The undoped stacks' and crystalline oxides' values were calculated beforehand in the DFT code, with the same PAW files. A threshold shift is the vacuum step of a blank, which is the same stack with a layer of HfO₂, less this stack's.", "check_against_measurements": "This method missed its check: for six elements, differences between mean shifts were 0.32 V off, where 0.25 was allowed and predicting no change gives 0.44. That supports a large change's direction, and not its size. The other quantities are unchecked. No measured shift was compared for Ga. Measured with Sr alone, in other stacks: the most negative of five caps of unknown dose (Kirsch et al., Applied Physics Letters, 2008), whose shifts were 0.25 to 0.6 V in size (Sivasubramani et al., VLSI Symposium 2007).", "limits": "There is no silicon channel, gate metal or fixed charge, and the layer was put at the interface by hand. The potentials have no explicit long-range electrostatics. PET-MAD's energies favour large dipoles more than r²SCAN's do, so it probably exaggerates differences between layers. The slab's free faces can set its gap. The melt's height is fixed by an assumed volume for each oxide, which the added thickness mostly repeats.", "note": "This is one small glass. Its step scatters from glass to glass by 0.6 to 1.2 V, depending on the layer, so only the mean of many is a prediction. A state's shares are as the DFT code divides it among the atoms, and another division would give other shares.", "zero_of_the_shifts": "The blank only adds HfO₂ to HfO₂, which should shift nothing, yet its vacuum step lies 0.26 ± 0.05 V from that of the stack with no layer, for an unknown cause. So the zero of these shifts is unsure by about that much, and those from the blank were mostly more negative than the measured ones.", "threshold_shift_of_all_cells_V": {"mean": -0.615, "standard_error": 0.08, "cells": 128, "mean_from_the_stack_with_no_layer": -0.35}, "r2SCAN": {"vacuum_step_hafnia_less_silica_eV": -0.251, "slab_gap_eV": 4.049, "highest_filled_state_shares": {"O": 0.95, "Si": 0.0, "Hf": 0.05, "Sr": 0.0, "Ga": 0.0}, "lowest_empty_state_shares": {"O": 0.67, "Si": 0.12, "Hf": 0.07, "Sr": 0.12, "Ga": 0.03}, "threshold_shift_V": -1.118, "largest_force_left_eV_per_angstrom": 0.073, "dopants": {"Ga": {"effective_coordination_number": 4.64, "oxygen_bond_angstrom": 1.886, "share_of_its_oxygens_on_Si": 0.17, "share_of_its_oxygens_on_Hf": 0.83}, "Sr": {"effective_coordination_number": 4.89, "oxygen_bond_angstrom": 2.539, "share_of_its_oxygens_on_Si": 0.39, "share_of_its_oxygens_on_Hf": 0.78}}, "Si_O_Si_bridges": 43, "oxygens_on_one_Si": 10, "O_O_bonds": 0}, "structure_from_the_learned_potentials": {"cell_angstrom": [10.5, 10.5, 29.0], "elements": "O O Si O O O O Si Si O O Si O O O Si O O Si Si Si O O Si O O O Si O O Si Si O O O O O Si Si O O O Si Si O O Si O O Si O O O O O O O O O Si O Si Si O O O O Si Si O O Si Hf O O O Hf Hf O O O Hf O Hf O Hf Hf O O Hf Hf O O O O Hf O O O O Hf Hf O Hf Hf O O O O O O O O O Hf Hf Hf Hf O O O O O Hf O O Hf O O O O Hf O O O Hf Hf O O O Hf O O O O Sr O O O O Ga O Ga Ga O O Sr Sr O O Sr Ga", "tags": "100010111010110001101101111100110011101101010001000101011110010100001000112212121111212222222122211212122112112211121222122111111112122211221221111111111111111111", "positions_angstrom": [[9.929, 2.715, 10.727], [0.514, 7.755, 8.075], [7.578, 5.099, 6.114], [5.448, 2.96, 7.468], [9.94, 0.04, 11.207], [6.96, 9.418, 5.897], [1.032, 6.637, 11.789], [8.83, 3.636, 11.489], [2.605, 0.57, 9.488], [1.35, 4.02, 5.53], [9.801, 7.129, 15.581], [0.034, 3.964, 6.514], [1.246, 1.392, 9.64], [4.571, 9.382, 12.699], [3.249, 5.728, 5.76], [6.077, 6.374, 8.368], [7.47, 6.648, 5.54], [9.833, 6.299, 9.768], [10.21, 1.226, 10.104], [3.808, 7.034, 6.524], [6.086, 3.116, 10.672], [7.607, 3.638, 10.41], [5.039, 7.69, 5.695], [8.675, 9.568, 11.644], [10.213, 9.812, 15.333], [7.661, 9.723, 10.387], [6.159, 1.487, 10.647], [5.229, 5.593, 11.408], [6.71, 7.757, 7.801], [0.316, 5.029, 7.705], [6.404, 0.063, 9.812], [3.992, 9.402, 11.203], [4.504, 6.445, 7.898], [2.979, 3.756, 7.601], [7.931, 10.005, 12.984], [2.998, 0.164, 11.01], [9.251, 5.195, 11.968], [4.164, 3.02, 8.425], [9.954, 6.563, 11.346], [1.316, 8.5, 16.837], [4.05, 3.232, 5.277], [1.984, 6.092, 9.458], [5.555, 2.891, 5.862], [10.258, 8.475, 16.322], [9.461, 0.794, 8.708], [3.743, 1.508, 8.833], [9.966, 0.881, 7.178], [5.131, 9.586, 10.063], [0.534, 10.145, 6.866], [2.902, 4.169, 6.01], [2.411, 9.718, 8.605], [5.946, 6.121, 9.998], [6.595, 4.036, 5.35], [5.694, 4.087, 11.943], [0.008, 2.388, 6.902], [9.169, 7.934, 11.816], [5.733, 6.574, 12.586], [3.59, 5.6, 11.439], [3.13, 8.054, 10.941], [0.559, 6.25, 8.716], [9.084, 4.483, 5.948], [8.469, 2.955, 14.499], [1.488, 8.949, 7.52], [4.835, 3.642, 9.749], [8.576, 0.774, 6.368], [6.12, 1.372, 5.687], [6.996, 5.216, 7.649], [7.029, 0.372, 6.623], [2.438, 6.603, 10.926], [2.605, 8.134, 6.634], [6.599, 0.377, 8.247], [6.583, 7.89, 6.176], [1.737, 2.017, 18.505], [3.447, 3.025, 17.896], [6.528, 5.546, 23.715], [1.609, 0.298, 21.909], [4.405, 3.662, 19.574], [2.72, 9.045, 22.191], [2.964, 7.275, 18.37], [9.386, 3.796, 21.71], [7.61, 7.212, 18.276], [6.484, 10.301, 14.464], [2.477, 5.419, 16.714], [9.609, 3.792, 19.58], [4.085, 2.048, 23.679], [4.029, 6.683, 16.559], [0.133, 0.294, 23.296], [4.139, 0.298, 21.715], [9.334, 2.047, 23.67], [2.723, 2.047, 22.2], [7.97, 5.545, 22.187], [9.332, 5.55, 23.666], [6.529, 9.041, 23.715], [2.951, 1.979, 20.121], [1.276, 2.046, 23.723], [5.384, 0.292, 23.3], [4.136, 3.795, 21.716], [0.219, 6.297, 18.766], [5.206, 8.065, 17.599], [6.855, 3.793, 21.908], [4.563, 7.501, 19.631], [5.383, 7.293, 23.293], [5.638, 5.474, 16.476], [5.384, 3.794, 23.301], [7.971, 2.045, 22.193], [5.414, 5.608, 19.401], [9.843, 2.41, 15.24], [1.606, 3.796, 21.91], [5.687, 0.485, 18.048], [5.662, 9.148, 19.829], [9.383, 7.294, 21.704], [6.856, 0.294, 21.906], [2.9, 5.192, 20.013], [8.2, 4.459, 14.943], [6.978, 9.233, 18.055], [0.131, 3.796, 23.298], [9.167, 0.723, 16.268], [2.72, 5.547, 22.193], [1.275, 5.548, 23.717], [9.387, 0.299, 21.708], [0.186, 0.923, 17.636], [4.134, 7.293, 21.709], [6.528, 2.042, 23.719], [4.334, 0.275, 19.587], [0.362, 9.102, 19.66], [8.37, 5.508, 20.055], [9.684, 0.28, 19.543], [8.256, 2.226, 20.056], [6.228, 8.328, 14.631], [3.537, 7.586, 14.851], [3.102, 9.052, 20.103], [0.131, 7.295, 23.29], [6.114, 3.404, 18.227], [1.602, 7.296, 21.898], [4.086, 9.043, 23.665], [7.97, 9.044, 22.185], [6.96, 5.296, 18.07], [5.438, 1.955, 20.16], [6.854, 7.295, 21.898], [1.277, 9.042, 23.715], [9.31, 7.45, 19.478], [9.335, 9.046, 23.661], [4.084, 5.548, 23.671], [8.629, 4.14, 17.863], [8.185, 0.676, 18.145], [10.405, 4.847, 16.239], [0.824, 3.851, 18.359], [8.471, 2.866, 12.857], [7.457, 1.77, 15.062], [7.478, 9.924, 16.128], [1.88, 8.937, 18.589], [4.79, 0.638, 14.98], [6.827, 1.826, 18.9], [1.892, 5.551, 18.5], [0.271, 1.966, 19.961], [2.77, 0.132, 18.098], [5.162, 2.782, 16.087], [7.907, 6.69, 14.107], [9.318, 8.856, 17.631], [8.227, 9.22, 19.98], [2.735, 9.962, 15.451], [4.844, 7.798, 13.611]]}, "structure_after_r2SCAN": {"cell_angstrom": [10.5, 10.5, 29.0], "elements": "O O Si O O O O Si Si O O Si O O O Si O O Si Si Si O O Si O O O Si O O Si Si O O O O O Si Si O O O Si Si O O Si O O Si O O O O O O O O O Si O Si Si O O O O Si Si O O Si Hf O O O Hf Hf O O O Hf O Hf O Hf Hf O O Hf Hf O O O O Hf O O O O Hf Hf O Hf Hf O O O O O O O O O Hf Hf Hf Hf O O O O O Hf O O Hf O O O O Hf O O O Hf Hf O O O Hf O O O O Sr O O O O Ga O Ga Ga O O Sr Sr O O Sr Ga", "tags": "100010111010110001101101111100110011101101010001000101011110010100001000112212121111212222222122211212122112112211121222122111111112122211221221111111111111111111", "positions_angstrom": [[9.958, 2.721, 10.693], [0.514, 7.755, 8.075], [7.578, 5.099, 6.114], [5.448, 2.96, 7.468], [10.09, 0.004, 11.106], [6.96, 9.418, 5.897], [1.072, 6.613, 11.775], [8.899, 3.626, 11.537], [2.604, 0.577, 9.473], [1.35, 4.02, 5.53], [10.524, 7.05, 15.628], [0.034, 3.964, 6.514], [1.272, 1.445, 9.561], [4.393, 9.295, 12.718], [3.249, 5.728, 5.76], [6.077, 6.374, 8.368], [7.47, 6.648, 5.54], [9.842, 6.308, 9.769], [10.256, 1.248, 10.068], [3.808, 7.034, 6.524], [6.091, 3.103, 10.697], [7.628, 3.613, 10.514], [5.039, 7.69, 5.695], [8.812, 9.592, 11.597], [11.01, 9.7, 15.264], [7.71, 9.748, 10.407], [6.165, 1.476, 10.65], [5.298, 5.608, 11.427], [6.71, 7.757, 7.801], [0.316, 5.029, 7.705], [6.43, 0.055, 9.83], [3.954, 9.375, 11.185], [4.504, 6.445, 7.898], [2.979, 3.756, 7.601], [8.221, 10.198, 12.941], [2.998, 0.167, 10.985], [9.308, 5.193, 11.966], [4.164, 3.02, 8.425], [9.984, 6.565, 11.351], [2.108, 8.443, 16.811], [4.05, 3.232, 5.277], [1.986, 6.048, 9.446], [5.555, 2.891, 5.862], [11.055, 8.399, 16.311], [9.461, 0.794, 8.708], [3.743, 1.508, 8.833], [9.966, 0.881, 7.178], [5.171, 9.567, 10.119], [0.534, 10.145, 6.866], [2.902, 4.169, 6.01], [2.411, 9.718, 8.605], [5.972, 6.1, 9.983], [6.595, 4.036, 5.35], [5.66, 4.066, 11.952], [0.008, 2.388, 6.902], [9.254, 7.969, 11.8], [5.931, 6.548, 12.557], [3.656, 5.676, 11.461], [3.085, 8.074, 10.777], [0.559, 6.25, 8.716], [9.084, 4.483, 5.948], [9.08, 2.894, 14.549], [1.488, 8.949, 7.52], [4.859, 3.629, 9.741], [8.576, 0.774, 6.368], [6.12, 1.372, 5.687], [6.996, 5.216, 7.649], [7.029, 0.372, 6.623], [2.466, 6.602, 10.895], [2.605, 8.134, 6.634], [6.599, 0.377, 8.247], [6.583, 7.89, 6.176], [2.586, 1.919, 18.47], [4.273, 2.956, 17.886], [7.415, 5.448, 23.675], [2.496, 0.2, 21.869], [5.27, 3.576, 19.546], [3.607, 8.947, 22.151], [3.828, 7.196, 18.31], [10.273, 3.698, 21.671], [8.52, 7.104, 18.196], [7.1, 10.37, 14.618], [3.417, 5.286, 16.686], [10.452, 3.656, 19.55], [4.973, 1.95, 23.64], [4.859, 6.662, 16.526], [1.02, 0.197, 23.257], [5.026, 0.201, 21.675], [10.221, 1.95, 23.631], [3.61, 1.95, 22.16], [8.857, 5.447, 22.148], [10.22, 5.453, 23.627], [7.416, 8.943, 23.676], [3.818, 1.896, 20.083], [2.164, 1.948, 23.684], [6.271, 0.194, 23.26], [5.023, 3.697, 21.676], [1.115, 6.282, 18.642], [6.1, 7.955, 17.59], [7.742, 3.696, 21.869], [5.421, 7.4, 19.604], [6.27, 7.195, 23.254], [6.568, 5.517, 16.349], [6.271, 3.696, 23.261], [8.859, 1.947, 22.153], [6.3, 5.51, 19.35], [10.514, 2.256, 15.044], [2.493, 3.698, 21.87], [6.523, 0.36, 18.012], [6.519, 9.041, 19.82], [10.27, 7.197, 21.664], [7.743, 0.196, 21.866], [3.787, 5.134, 19.965], [8.978, 4.407, 15.031], [7.828, 9.131, 18.067], [1.018, 3.698, 23.259], [9.966, 0.612, 16.222], [3.607, 5.45, 22.154], [2.162, 5.45, 23.678], [10.274, 0.202, 21.669], [1.015, 0.91, 17.499], [5.021, 7.195, 21.67], [7.416, 1.944, 23.68], [5.184, 0.183, 19.552], [1.223, 9.018, 19.629], [9.268, 5.411, 20.007], [10.524, 0.165, 19.491], [9.099, 2.123, 20.0], [6.681, 8.434, 14.456], [4.131, 7.569, 14.943], [3.962, 8.945, 20.058], [1.018, 7.197, 23.251], [6.939, 3.329, 18.127], [2.49, 7.198, 21.859], [4.973, 8.946, 23.626], [8.857, 8.947, 22.146], [7.831, 5.204, 18.016], [6.31, 1.869, 20.095], [7.741, 7.197, 21.858], [2.165, 8.945, 23.676], [10.196, 7.34, 19.447], [10.222, 8.948, 23.621], [4.971, 5.45, 23.631], [9.492, 4.037, 17.835], [9.014, 0.594, 18.09], [11.23, 4.776, 16.195], [1.68, 3.784, 18.356], [8.695, 2.857, 12.937], [8.092, 1.763, 15.248], [8.275, 9.739, 16.083], [2.729, 8.841, 18.548], [5.373, 0.699, 14.958], [7.663, 1.747, 18.806], [2.762, 5.448, 18.452], [1.125, 1.833, 19.901], [3.58, 0.051, 18.1], [5.785, 2.888, 16.02], [8.343, 6.668, 14.568], [10.15, 8.87, 17.611], [9.093, 9.109, 19.946], [3.275, 9.956, 15.267], [5.235, 7.89, 13.542]]}, "run_times": ["melt and quench of 2 cells with the learned potential PET-MAD, 64 runs (162 atoms): 2,303 to 5,479 s each on 4 vCPUs (AMD EPYC, Intel Xeon).", "r²SCAN relaxation, 128 runs (162 atoms): 106 to 926 s each on 16 vCPUs (AMD EPYC, Intel Xeon).", "HSE06 single point, 4 runs (162 atoms): 407 to 569 s each on 16 vCPUs (AMD EPYC)."]}